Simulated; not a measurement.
{"fragment": "SiHI3", "formula": "SiHI3", "face": "HfSi(210)", "about": "Part of a network of reactions for the thermal atomic layer deposition of HfSi on itself. The slab was cut from the crystal at rev-vdW-DF2's lattice (a = 6.878, b = 3.778, c = 5.234 Å), and is 6.0 Å thick, with its lowest 42% of atoms held and Si outermost. In rev-vdW-DF2 it had the lowest surface energy of 39 endings of 9 low-index faces that aren't polar, each in its smallest cell, at chemical potentials midway between those of the film's equilibria with its two neighbouring solids. In rev-vdW-DF2's tests of this slab with Cl, CO and an adatom, a finer k-mesh than the energies' moved an energy of adsorption by up to 0.004 eV (0.2%), a wider cell (where the site was the same) by 0.009 eV (0.5%), and more held layers by 0.07 eV (4.1%), where the percentages are of those energies' mean size.", "method": "Plane-wave PAW DFT. rev-vdW-DF2 made the structures and vibrations, from starts that learned potentials proposed, and r²SCAN+rVV10, optB88-vdW and RPBE are single points on those structures. optB88-vdW is close kin to rev-vdW-DF2, so their agreement shows little, and RPBE has no dispersion, so it binds large fragments too weakly. A star marks what is adsorbed. Each fragment is alone in its cell on a clean face, where a film that grows is crowded and rough. Energies are electronic, with no zero-point energy unless they say so. The slab is Hf24Si24, with its lowest 20 atoms held, in a cell of 1.07 nm² by 22.5 Å, with a dipole correction. Its k-mesh is 2×2 shifted for structures and 3×3 for energies, which are extrapolated from a Gaussian smearing of 0.2 eV. Each energy had a search for lower electronic states. rev-vdW-DF2's also tested for a magnet, and the other methods have spin only where it found one. Free molecules and solids were relaxed in rev-vdW-DF2 too, in cells and meshes of their own, and each method has one cutoff for them and the slab. Atoms count as bonded within 1.22 times the sum of their covalent radii plus 0.1 Å, and hollows of different stacking aren't told apart. Wavenumbers are with the slab held still, so by the reduced mass the stretch of a bond to one of its atoms is too low, by up to about half where that atom is much the lighter.", "search": "The learned potential PET-MAD relaxed 112 starts, which were made by bringing the free molecule down onto the face, and as that could put its centre on the slab, 48 more that were docked. It then tried 64 changes to the lowest. Another learned potential relaxed 144 more starts. DFT relaxed 5 of the proposed structures.", "known_errors": ["Against 9 binding energies of H, O and small molecules on Ru, Rh and Ir, derived from measurements, the mean absolute error was 0.33 eV (29% of the mean size) in rev-vdW-DF2, 0.49 (43%) in r²SCAN+rVV10, 0.33 (29%) in optB88-vdW and 0.29 (25%) in RPBE. In rev-vdW-DF2, all of them were too strong. RPBE's error is mostly that of NH₃ and two alkanes, which it binds too weakly or not at all. In rev-vdW-DF2, 7 differences between them of over 0.2 eV (0.61 on average) were 25% off, and 100% had the right sign. So rev-vdW-DF2 missed our pass mark (0.2 eV and 25%, with differences under 50% off and 85% right in sign). Trends between faces are barely tested. No measured case had a halogen, a precursor or a large ligand, or was on Mo or a compound.", "A random 75 early fragments were searched again, about three times as hard and from another seed. In rev-vdW-DF2 that found a state over 0.1 eV lower (3% of a mean formation energy) in 6 of them, by at most 0.8 eV. The larger ones among them had had about 50 to 65 starts on PET-MAD, where later ones have 112."], "first_starts_that_became_something_else_on_PET-MAD": {"SiHI2* + I*": 27, "SiHI* + 2 I*": 24, "SiH* + 3 I*": 13, "SiI* + H* + 2 I*": 6, "others": 9}, "adsorption_energy_eV": {"reaction": "SiHI3(g) → SiHI3*", "rev-vdW-DF2": -2.52, "r²SCAN+rVV10": -2.5, "optB88-vdW": -2.55, "RPBE": -0.95, "range": "1.60 eV, 75% of their mean size (0.05 eV without RPBE)", "signs": "agree"}, "formation_energy_eV": {"reaction": "3 HI(g) + SiH4(g) → SiHI3* + 3 H2(g)", "rev-vdW-DF2": -4.54, "r²SCAN+rVV10": -4.61, "optB88-vdW": -4.61, "RPBE": -2.76, "range": "1.85 eV, 45% of their mean size (0.07 eV without RPBE)", "signs": "agree"}, "desorption": {"about": "Whole, by detailed balance with an ideal gas, assuming that every collision sticks with no barrier, on 15 sites a nm². It may react sooner. The adsorbate's atoms vibrate harmonically on a rigid slab, with imaginary modes and those under 50 cm⁻¹ raised to that, which understates the entropy of what is loosely bound.", "°C": [200, 300, 400], "rev-vdW-DF2_zero_point_change_on_adsorbing_eV": -0.02, "free_energy_of_adsorption_at_10_Pa_eV": {"rev-vdW-DF2": [-1.2, -0.93, -0.67], "r²SCAN+rVV10": [-1.18, -0.91, -0.65], "optB88-vdW": [-1.22, -0.96, -0.7], "RPBE": [0.37, 0.64, 0.9]}, "log10_rate_constant_per_s": {"rev-vdW-DF2": [-9.2, -4.6, -1.5], "r²SCAN+rVV10": [-9.0, -4.5, -1.4], "optB88-vdW": [-9.4, -4.9, -1.7], "RPBE": [7.6, 9.2, 10.3], "range": [17.0, 14.1, 12.0], "range_without_RPBE": [0.4, 0.4, 0.3]}}, "in_rev-vdW-DF2": {"bonded": "I to 1 Hf (×2); Si to 1 Si; I to 2 Hf", "bonds_to_the_slab_Å": {"I1–Hf(s)": [3.06], "Si2–Si(s)": [2.42], "I4–Hf(s)": [3.05, 3.16], "I5–Hf(s)": [2.95]}, "own_bonds_Å": {"I1–Si2": 2.65, "Si2–H3": 1.5, "Si2–I4": 2.96, "Si2–I5": 2.68}, "bader_charge_e": -0.93, "bader_charges_e": {"I1": -0.42, "Si2": 1.08, "H3": -0.61, "I4": -0.5, "I5": -0.47}, "work_function_eV": {"clean": 4.4, "with_it": 4.46}, "d_band_centre_of_the_bonded_atoms_when_clean_eV": 1.39, "largest_move_of_a_slab_atom_Å": 0.23, "wavenumbers_cm-1": "27 39 47 60 71 80 82 92 97 180 211 231 515 693 2056", "poses_and_their_eV_above_it_on_the_structures_mesh": [["I to 1 Hf (×2); Si to 1 Si; I to 2 Hf", 0.0], ["I to 1 Hf (×3); Si to 1 Si", 0.15], ["I to 1 Hf; Si to 1 Si; I to 2 Hf (×2)", 0.22]], "structure_Å": "I1 0.00 0.00 2.54; Si2 -0.25 -2.63 2.29; H3 -0.61 -3.10 3.67; I4 -3.19 -2.54 1.95; I5 2.32 -3.32 2.56; Hf(s) -0.15 1.14 -0.29; Si(s) -0.44 -3.53 0.06; Hf(s) -2.32 -1.37 -0.86; Hf(s) -2.96 -4.56 -0.33; Hf(s) 2.30 -3.46 -0.38"}, "doubts": ["Some of these results are doubtful; see the notes after them."], "notes_on_the_results": {"doubts": ["In DFT 2 of its 5 starts didn't stay whole, and the lowest of those became SiHI2* + I*, so this minimum may be a high and short-lived one, whose energy is no guide to how strongly the face binds it."]}, "run_times": ["a search for a fragment's poses with the learned potential PET-MAD (53 atoms): 722 s on 16 vCPUs (Intel Xeon).", "relaxations with a learned potential, and not DFT (53 atoms): 22 s on one shared H100.", "rev-vdW-DF2 relaxation of a slab, 6 runs (48 to 53 atoms): 56 to 182 s each on 16 vCPUs (AMD EPYC, Intel Xeon).", "rev-vdW-DF2 single point on a slab, with a search for lower electronic states, 3 runs (48 to 53 atoms): 25 to 264 s each on 16 vCPUs (AMD EPYC, Intel Xeon).", "r²SCAN+rVV10 single point on a slab, with a search for lower electronic states, 2 runs (48 to 53 atoms): 90 to 109 s each on 16 vCPUs (AMD EPYC).", "optB88-vdW single point on a slab, with a search for lower electronic states, 2 runs (48 to 53 atoms): 50 to 79 s each on 16 vCPUs (AMD EPYC, Intel Xeon).", "RPBE single point on a slab, with a search for lower electronic states, 2 runs (48 to 53 atoms): 24 to 45 s each on 16 vCPUs (AMD EPYC, Intel Xeon).", "rev-vdW-DF2 force constants of an adsorbate by finite differences in the DFT code (53 atoms): 225 s on 16 vCPUs (AMD EPYC)."]}